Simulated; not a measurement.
{"formula": "Mo2Fe", "space_group": "I4/mcm", "property": "Bader charges", "method": {"name": "r²SCAN, with Bader's analysis of the density", "program": "our DFT code", "known_error": "In our tests on over 100 crystals, our DFT code's and VASP's mean charges of an element differed by 0.01 e in the median, and by about 0.3 e at most, in perchlorates, where our DFT code's match a calculation with all the electrons."}, "notes": ["A Bader charge is not an oxidation state: in a salt it's usually smaller, and in an alloy it also counts how the atoms share the space.", "Our own script averages the atoms' charges, and gives any maximum of the density on a bond between two like atoms of a non-metal or metalloid to those atoms.", "Electrons between the atoms, as in an electride, count as an atom's unless the density has a maximum there.", "The remaining notes are on the crystal's structure and ground state.", "r²SCAN puts the magnetic metals Cr, Fe and Co too low in energy beside many of their compounds, so one that has been made can seem unstable, most of all where that element is among its competing phases.", "r²SCAN can give a metal moments that are too large, or that the real one lacks, and can choose the wrong order."], "caution": "The crystal's structure or ground state is in some doubt; see the notes after the results.", "values": {"mean_charges_e": {"Mo": 0.29, "Fe": -0.58}, "mean_basin_volumes_Å3": {"Mo": 15.2, "Fe": 11.8}}, "structure": {"cell": {"a": 5.898, "c": 4.866}, "sites": [["Mo", "8h", 0.1573, 0.6573, 0], ["Fe", "4a", 0, 0, 0.25]], "relaxed_in": "r²SCAN", "starting_structure": "a calculated one from the Alexandria database"}, "ground_state": {"method": "r²SCAN", "program": "our DFT code", "energy_above_hull_meV_per_atom": 265, "magnetic_order": "antiferromagnetic"}, "notes_on_the_results": {"notes": ["The remaining notes are on the crystal's structure and ground state.", "Another structure of this formula, one built by analogy with a form of Mo₂Ru, in space group P4_2/mnm, lies 170 meV per atom below the crystal."]}, "run_times": {"this_property": ["Our DFT code, r²SCAN single point with Bader charges (12 atoms, 500 k-points, spin-polarised): 59 s on 16 vCPUs (Intel Xeon)."]}}